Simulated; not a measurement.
{"formula": "EuF2", "space_group": "Fm-3m", "property": "the elastic constants, and the bulk, shear and Young's moduli", "method": {"name": "small strains, starting from the crystal as relaxed in LDA", "program": "our DFT code", "run_in": "LDA", "as_run": ["Our DFT code strained the relaxed crystal, in LDA."], "in_general": "The cell is strained slightly along each independent direction, its atoms are relaxed, and the elastic constants are read from the stresses, in the ground state's own method and magnetic order. The moduli are Hill's means for a dense polycrystal at 0 K. They say how a perfect crystal gives at first, and nothing of when it yields or breaks. Our DFT code, VASP or ABINIT gives the forces and stresses, and our own scripts fit the constants to them. Outside our DFT code they also relax the atoms, and they correct VASP's stress for its cutoff.", "caveats": ["The ground state's runs didn't search the filling of the open d or f shell, so a state of lower energy, perhaps with a gap, may have been missed."]}, "notes": ["Our DFT code strained the relaxed crystal, in LDA."], "structure": {"cell": {"a": 5.659}, "sites": [["Eu", "4a", 0, 0, 0], ["F", "8c", 0.25, 0.25, 0.25]], "relaxed_in": "LDA", "starting_structure": "a measured one from the Crystallography Open Database"}, "values": {"bulk_modulus_in_GPa": 90, "shear_modulus_in_GPa": 34, "Young's_modulus_in_GPa": 90}, "notes_on_the_results": {"notes": ["Elastic constants in GPa (atoms relaxed under strains of about 2%): C₁₁ = 136, C₁₂ = 67.7, C₄₄ = 33.8.", "A polycrystal, by Hill's mean: bulk modulus 90.3 GPa, shear modulus 33.8 GPa, Young's modulus 90.3 GPa, Poisson's ratio 0.33."]}, "run_times": {"this_calculation": ["Our DFT code, LDA relaxation in a fixed cell for the elastic constants, 2 runs (3 atoms, 18×18×18 k-mesh, spin-polarised, 3 steps): 24 to 63 s each on 16 vCPUs (Intel Xeon).", "Our DFT code, LDA relaxation in a fixed cell for the elastic constants (3 atoms, 18×18×18 k-mesh, spin-polarised, 1 step): 7 s on 4 vCPUs (Intel Xeon).", "Together these used 24 vCPU-minutes."]}}